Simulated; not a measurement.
{"formula": "Mg2GaPN4", "space_group": "Pmn2_1", "property": "point defect", "of": {"defect": "Ga vacancy"}, "method": {"name": "r²SCAN supercell at one k-point, searched from several starting structures in PBEsol, corrected for its size, and set against HSE06's band edges", "program": "VASP 6.6.1, with our DFT code for the band edges and the permittivity, and pydefect 0.10.1 for the correction", "known_error": "This sort of defect wasn't checked systematically, but donors' levels deeper than 0.1 eV were 0.4 eV from measured ones on average, and anion vacancies' 0.6 eV, and localised holes were up to 0.8 eV too deep; formation energies were 0.5 eV off for Schottky and Frenkel pairs, nearly all in halides, and a like calculation of neutral oxygen vacancies was 0.8 eV off."}, "notes": ["Charges from +3 to −3 were calculated, in a supercell of 64 atoms whose images lie 9.8 Å apart. There, at one mean-value k-point, away from Γ, VASP relaxed 36 defect structures with PBEsol, and then, with r²SCAN, the best at each charge that the defect held. A relaxation stops, often at its first step in the second functional, once it is predicted to gain under 4 meV more in the first or 8 meV in the second, and that gain is counted. One that runs out of steps may have up to 50 meV left. The size correction (after Kumagai and Oba) uses a static permittivity of 7.3 to 9.7 by axis.", "At a charge of −1 or above, the vacancy's holes can bond the anions around it in many ways. So further starting structures brought those anions together, or moved one towards the empty site. The most promising new structures, if any, were also relaxed in r²SCAN, and count where it finds them clearly lower. A still lower one isn't ruled out.", "The remaining notes are on the crystal's structure and ground state.", "The gap in r²SCAN is typically 20 to 30% too narrow, by our tests."], "caution": "Some of these results are doubtful; see the notes after them.", "structure": {"cell": {"a": 6.144, "b": 5.633, "c": 5.075}, "sites": [["Mg", "4b", 0.2479, 0.171, 0], ["Ga", "2a", 0, 0.3542, 0.4933], ["P", "2a", 0, 0.6644, 0.9904], ["N", "2a", 0, 0.3924, 0.1112], ["N", "2a", 0, 0.6553, 0.667], ["N", "4b", 0.2226, 0.8126, 0.089]], "relaxed_in": "r²SCAN", "starting_structure": "a calculated one from the Alexandria database"}, "values": {"host_band_gap_eV": 4.05, "stable_charges": null, "transition_levels": [{"charges": "0/-1", "above_valence_band_eV": null, "below_conduction_band_eV": null}, {"charges": "-1/-2", "above_valence_band_eV": null, "below_conduction_band_eV": null}, {"charges": "-2/-3", "above_valence_band_eV": 2.47, "below_conduction_band_eV": 1.58, "kind": "hole localised at the defect"}], "formation_energy_with_fermi_level_at_valence_band_top_eV": {"+3": 5.12, "+2": 5.37, "0": null, "-1": null, "-2": 9.46, "-3": 11.93}, "formation_energy_with_fermi_level_in_mid_gap_eV": 5.41, "growth_for_these_energies": {"favours_the_defect": "most", "chemical_potentials_from_elements_at_0_K_eV": {"Ga": -0.28}, "in_equilibrium_with": ["the phases into which the crystal would decompose, in its place", "N₂ gas at 1000 K and 1 bar", "solid GaN from the Materials Project"]}, "opposite_growth": {"chemical_potentials_from_elements_at_0_K_eV": {"Ga": 0.0}, "in_equilibrium_with": ["the phases into which the crystal would decompose, in its place", "elemental Ga"], "adds_to_formation_energy_eV": 0.28}, "unpaired_electrons": {"-1": 2, "-2": 1, "-3": 0}, "capture_of_a_carrier": {"charge_before": -2, "captures": "electron", "zero_phonon_line_eV": 1.58, "relaxation_energy_eV": 0.81, "mean_phonon_energy_meV": 84, "huang_rhys_factor": 9.6, "classical_barrier_to_nonradiative_capture_eV": 0.19, "emission_peak_if_radiative_eV": 0.78, "emission_width_at_300_K_eV": 0.64}}, "ground_state": {"method": "r²SCAN", "program": "our DFT code", "energy_above_hull_meV_per_atom": 34, "magnetic_order": "none"}, "notes_on_the_results": {"notes": ["Aligned by the mean electrostatic potential, HSE06's valence-band top lies 0.68 eV below r²SCAN's, and its conduction-band bottom 0.24 eV above r²SCAN's, whose gap is 3.13 eV with the supercell's settings. Unless it is said below, a deep level stays put while those edges move, so its depth changes by that edge's shift.", "The level (0/−1) isn't given: a further hole may well be held like the one before it, but this method can't show how deeply. The level (−1/−2) isn't settled, since if the localised hole comes out too deep, it comes out too near the valence band. The crossing (−1/−3) doesn't depend on that, and lies 2.06 eV above the valence-band top. At the level (−2/−3) the hole is localised on a single N (one with 2 Mg and 1 P neighbours). Its energy is taken from the orbital that it empties, in the distorted cell with that orbital filled, since r²SCAN would spread it out, and moves with the valence-band top from r²SCAN to HSE06.", "At a charge of −3, its 4 nearest N (at first 1.91 to 2.01 Å away) move about 0.25 Å outwards. At a charge of −1, with two unpaired electrons and 68% of the atoms' spin on four N, its 4 nearest N (at first 1.91 to 2.01 Å away) move by 0.1 to 0.4 Å outwards. At a charge of +2, with one unpaired electron and 67% of the atoms' spin on one P and four N, one N atom nearby moves 2.2 Å, into the empty site, and then has 2 N at 1.36 Å. At a charge of +3, one N atom nearby moves 2.0 Å, into the empty site, and then has 2 N at 1.33 to 1.39 Å. At a charge of −2 the defect has the localised hole. 65% of its orbital is on one N, with 14% on another N nearby. The first N's bond to P, of 1.56 Å, lengthens by 0.06 Å, and its 2 bonds to Mg, of 1.95 Å, lengthen by 0.06 Å.", "These energies put the crystal 34 meV per atom above its competing phases of other formulas, so it is taken as level with them, which narrows the chemical potentials' range or fixes them.", "At a charge of −2 the defect can capture an electron from the conduction-band bottom, which frees 1.58 eV. The atoms then move, by 1.2 amu^½ Å in mass-weighted distance, and give 0.81 eV to phonons, so the emission peaks at 0.78 eV. Of that relaxation, 0.28 eV is the correction for the cell's size, mostly for the ions' polarisation beyond it. The motion and its forces are only those within the cell. By the forces that set off that motion, the phonons' mean energy is 84 meV, and so the Huang–Rhys factor is 9.6. That makes the band 0.61 eV wide at half its height in the cold, and 0.64 eV at 300 K. The two states' parabolas cross 0.19 eV up, which is the classical barrier to capture without light. Any error in HSE06's gap passes into these energies. Stiff modes rule the phonons' mean energy, so the Huang–Rhys factor is a lower bound. In our tests in GaN, this method's emission peaks were 0.15 to 0.9 eV too low.", "These further numbers aren't settled. By r²SCAN's own states, at +3, +2, +1, 0, −1, −2 and −3, without the trapped one, (0/−1) lies 0.14 eV inside the valence band, and (+2/−1) lies 0.81 eV above the valence-band top.", "The closed shell at a charge of +1 came out unstable beside a stable open one, from whose structure it wasn't started. So a lower form or spin of it may have been missed, and its energy and levels aren't settled. With the Fermi level at the conduction-band bottom, Mg on Ga's site and a distant vacancy of Mg together cost 1.4 eV less, so there this vacancy may turn into such a pair. By this method a hole also traps itself in the perfect crystal, by perhaps 0.16 eV, so no more than the rest of its depth binds it to the defect. Whether a charge more positive than 0 is stable isn't known, since that turns on an energy that this method can't give.", "These numbers aren't settled, and are only for information. The charges that came out stable are +3, +2, −1, −2 and −3. With the Fermi level at the valence-band top, the formation energy came out at 6.36 eV at a charge of +1, 7.55 eV or less at 0 and 7.80 eV at −1. A bound isn't a run's energy, but that of the next charge with a weakly bound carrier added. Counted from the valence-band top, the runs put the level (+3/+2) at 0.26 eV, the level (+2/−1) at 0.81 eV and the level (−1/−2) at 1.66 eV.", "N₂ is taken as no richer than at 1000 K and 1 bar, and all else is at 0 K. With the Fermi level less than 0.07 eV below the conduction-band bottom its energy is below zero, so it would form until it had pushed the Fermi level back.", "The energy at a charge of −1 and the levels beside it aren't settled, since they turn on whether one of its orbitals shifts with a band edge from r²SCAN to HSE06. The size correction reaches 2.9 eV, so the energy at a charge of −3 is less sure. Each charge's spin was chosen at a k-point that splits degenerate levels, and in PBEsol unless another came close there, so a higher one may be the true one. Only the nearest neighbours are listed, so longer bonds may be left out. HSE06 often makes so wide a gap too narrow, by a few tenths of an eV or, in the widest, by over 2 eV, so levels may lie further from one edge or both than is given, and one just inside the true gap may be missed. The edges' error also passes into the formation energies of charged states, and of those with a shallow or localised carrier."]}, "run_times": {"this_property": ["Our DFT code, r²SCAN single point (16 atoms, 54 k-points): 19 s on 4 vCPUs (Intel Xeon Platinum 8375C).", "Our DFT code, HSE06 single point with band energies (16 atoms, 36 k-points, bands at 1 k-point): 40 s on 16 vCPUs (AMD EPYC).", "Our DFT code, r²SCAN single point with band energies (16 atoms, 108 k-points, bands at 4 k-points): 10 s on 4 vCPUs (Intel Xeon 6975P-C).", "Our DFT code, r²SCAN DFPT Γ-point phonons, permittivity and Born charges with their ground state (16 atoms, 54 k-points, further k-points of its own for the field's response): 47 s on 16 vCPUs (AMD EPYC).", "pydefect, finite-size charge corrections, 53 runs: 1 to 5 s each on 4 vCPUs, summing to 2.2 min.", "Its runs, timed or not, include those on the perfect crystal, and any on an element, but not those behind its hull of competing phases."]}}